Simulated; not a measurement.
{"formula": "LuMoO4Cl", "space_group": "P-1", "property": "phonon spectrum", "method": {"name": "harmonic phonons by finite displacements in r²SCAN", "program": "The DFT code for the forces and phonopy 4.13 for the interpolation, with our own scripts for the force constants and sums", "known_error": "In our tests of r²SCAN on insulators without moments, the highest optical frequency at Γ, without any longitudinal shift, was typically 1.3% from the measured one (91 crystals) and the entropy at 298 K 1.2% (62), with nine in ten within about 6 and 4%, but one soft polar mode was 30% too low."}, "notes": ["The force constants are from frozen waves at 8 distinct wavevectors, on a superlattice that is at least 11 Å across.", "The LO–TO splitting is from Born charges and ε∞ found by perturbation theory with r²SCAN.", "The optical frequencies at Γ are without the shift of the longitudinal modes.", "The sums over the modes are given whether or not the crystal survives to each temperature, and leave out anharmonicity and thermal expansion.", "An instability between the calculated wavevectors could be missed, as could a weak one to a uniform strain.", "The Debye temperature is that of a Debye spectrum with the same mean frequency, and can lie far from the usual one, which rests on the sound waves.", "The dispersion's lines are in the reciprocal axes of the conventional cell, and run from Γ up to the wave that doubles the primitive cell. A point with * is interpolated, which is least sure for the lowest branches, and can make a real mode imaginary. At ζ = 0 the longitudinal modes have their shift for that direction.", "Wavevectors q are in the reciprocal axes of the conventional cell.", "The remaining notes are on the crystal's structure and ground state.", "In a wide-gap oxide of Ti, V, Nb, Ta, Mo or W, the gap in r²SCAN is typically 0 to 15% below the measured edge of absorption, by our tests."], "structure": {"cell": {"a": 5.879, "b": 6.468, "c": 6.848, "alpha": 73.78, "beta": 77.56, "gamma": 70.9}, "sites": [["Lu", "2i", 0.2414, 0.2, 0.3693], ["Mo", "2i", 0.3799, 0.3554, 0.7667], ["O", "2i", 0.0941, 0.5207, 0.6954], ["O", "2i", 0.3537, 0.2483, 0.0318], ["O", "2i", 0.4206, 0.4774, 0.3011], ["O", "2i", 0.4789, 0.1325, 0.6281], ["Cl", "2i", 0.007, 0.0282, 0.7297]], "relaxed_in": "r²SCAN", "starting_structure": "a calculated one from the Materials Project"}, "values": {"has_imaginary_modes": false, "highest_frequency_cm-1": 998, "optical_frequencies_at_gamma_cm-1": [63, 84, 90, 90, 100, 107, 118, 124, 133, 147, 158, 167, 185, 188, 205, 207, 224, 234, 237, 239, 240, 283, 298, 299, 320, 331, 343, 358, 370, 414, 422, 737, 791, 837, 840, 868, 906, 962, 968], "highest_longitudinal_frequency_at_gamma_cm-1": 998, "frequencies_at_zone_boundary_cm-1": {"q = (0, 0, 1/2)": [39, 51, 58, 77, 87, 92, 96, 98, 104, 120, 139, 144, 153, 170, 172, 176, 178, 195, 197, 220, 223, 228, 246, 256, 296, 312, 312, 324, 329, 339, 359, 363, 418, 434, 749, 794, 837, 840, 859, 952, 972, 996], "q = (1/2, 1/2, 0)": [44, 50, 59, 71, 93, 95, 103, 104, 123, 132, 141, 144, 157, 160, 166, 169, 183, 219, 228, 228, 237, 239, 242, 256, 286, 296, 300, 317, 328, 331, 350, 367, 410, 444, 740, 792, 855, 863, 900, 934, 961, 964], "q = (1/2, 0, 0)": [47, 69, 74, 90, 91, 92, 99, 103, 108, 119, 144, 156, 164, 170, 174, 176, 180, 195, 222, 227, 230, 245, 252, 256, 290, 297, 306, 307, 326, 329, 364, 367, 414, 419, 748, 793, 857, 857, 911, 943, 961, 962], "q = (0, 1/2, 0)": [51, 61, 69, 80, 87, 95, 103, 111, 118, 124, 133, 146, 154, 160, 162, 177, 179, 185, 193, 229, 233, 243, 246, 247, 292, 309, 311, 318, 332, 344, 349, 366, 411, 429, 789, 804, 838, 841, 862, 942, 970, 983], "q = (1/2, 1/2, 1/2)": [54, 71, 78, 87, 89, 94, 107, 114, 122, 136, 138, 144, 156, 159, 176, 178, 190, 198, 199, 219, 226, 229, 251, 266, 297, 300, 304, 313, 331, 333, 360, 374, 407, 431, 730, 798, 845, 845, 910, 931, 966, 973], "q = (0, 1/2, 1/2)": [54, 70, 75, 78, 85, 98, 100, 117, 123, 130, 136, 143, 155, 157, 169, 172, 182, 192, 196, 197, 223, 236, 251, 255, 301, 307, 312, 326, 340, 347, 355, 372, 408, 418, 738, 838, 838, 842, 865, 934, 962, 990], "q = (1/2, 0, 1/2)": [62, 78, 78, 87, 91, 93, 100, 111, 125, 141, 148, 159, 160, 166, 167, 174, 181, 198, 206, 216, 223, 234, 245, 269, 298, 299, 309, 312, 330, 336, 358, 363, 416, 419, 744, 798, 844, 851, 914, 932, 969, 974]}, "dispersion_cm-1": {"(ζ, 0, 0)": {"ζ = 0": [0, 0, 0, 63, 84, 90, 92, 100, 107, 118, 126, 146, 147, 161, 174, 188, 188, 205, 224, 226, 234, 237, 239, 248, 284, 298, 300, 320, 331, 343, 360, 370, 414, 425, 749, 791, 837, 868, 904, 936, 965, 968], "ζ = 1/4*": [19, 45, 65, 72, 85, 93, 101, 103, 110, 114, 129, 146, 163, 168, 172, 182, 184, 202, 223, 224, 231, 240, 245, 254, 287, 294, 304, 316, 325, 338, 361, 369, 414, 422, 749, 792, 845, 864, 907, 939, 962, 967], "ζ = 1/2": [47, 69, 74, 90, 91, 92, 99, 103, 108, 119, 144, 156, 164, 170, 174, 176, 180, 195, 222, 227, 230, 245, 252, 256, 290, 297, 306, 307, 326, 329, 364, 367, 414, 419, 748, 793, 857, 857, 911, 943, 961, 962]}, "(0, ζ, 0)": {"ζ = 0": [0, 0, 0, 63, 84, 90, 92, 100, 107, 118, 125, 134, 147, 161, 184, 188, 205, 205, 211, 224, 237, 239, 239, 241, 283, 298, 302, 320, 336, 343, 358, 370, 414, 427, 791, 796, 837, 841, 868, 943, 968, 981], "ζ = 1/4*": [32, 41, 65, 72, 87, 90, 94, 105, 110, 116, 132, 139, 146, 159, 176, 185, 192, 194, 203, 229, 235, 240, 243, 246, 286, 303, 309, 318, 336, 343, 353, 368, 412, 429, 790, 800, 837, 841, 865, 943, 969, 982], "ζ = 1/2": [51, 61, 69, 80, 87, 95, 103, 111, 118, 124, 133, 146, 154, 160, 162, 177, 179, 185, 193, 229, 233, 243, 246, 247, 292, 309, 311, 318, 332, 344, 349, 366, 411, 429, 789, 804, 838, 841, 862, 942, 970, 983]}, "(0, 0, ζ)": {"ζ = 0": [0, 0, 0, 63, 84, 90, 90, 100, 107, 118, 128, 135, 147, 159, 168, 188, 205, 206, 217, 224, 237, 237, 239, 251, 286, 298, 302, 320, 334, 343, 358, 370, 414, 437, 748, 791, 837, 841, 868, 957, 968, 996], "ζ = 1/4*": [23, 32, 55, 67, 87, 89, 93, 101, 103, 113, 134, 140, 152, 164, 170, 181, 194, 200, 210, 221, 223, 237, 245, 253, 289, 303, 314, 321, 335, 339, 356, 367, 416, 436, 748, 792, 837, 841, 864, 954, 970, 996], "ζ = 1/2": [39, 51, 58, 77, 87, 92, 96, 98, 104, 120, 139, 144, 153, 170, 172, 176, 178, 195, 197, 220, 223, 228, 246, 256, 296, 312, 312, 324, 329, 339, 359, 363, 418, 434, 749, 794, 837, 840, 859, 952, 972, 996]}}, "density_of_states": {"bin_width_cm-1": 50, "percent_of_modes": [2, 14, 13, 14, 12, 6, 11, 5, 5, 0, 0, 0, 0, 0, 2, 2, 4, 4, 3, 5]}, "mean_frequency_cm-1": 335, "mean_frequency_by_element_cm-1": {"Lu": 122, "Mo": 304, "O": 437, "Cl": 172}, "debye_temperature_of_the_mean_frequency_K": 643, "widest_gap_cm-1": 286, "branch_groups": [{"branches": 24, "range_cm-1": [0, 272], "kinetic_energy_percent": {"O": 34, "Lu": 25, "Cl": 24, "Mo": 17}}, {"branches": 8, "range_cm-1": [282, 374], "kinetic_energy_percent": {"O": 88}}, {"branches": 2, "range_cm-1": [407, 444], "kinetic_energy_percent": {"O": 92}}, {"branches": 8, "range_cm-1": [730, 998], "kinetic_energy_percent": {"O": 86, "Mo": 14}}], "zero_point_energy_meV_per_atom": 62.4, "vibrational_free_energy_meV_per_atom": {"50 K": 62, "100 K": 59, "200 K": 46, "298 K": 25, "600 K": -78, "1000 K": -269}, "vibrational_entropy_J_per_K_mol_atoms": {"50 K": 2.4, "100 K": 7.7, "200 K": 17.3, "298 K": 24.6, "600 K": 39.6, "1000 K": 51.7}, "isochoric_heat_capacity_J_per_K_mol_atoms": {"50 K": 4.8, "100 K": 10.8, "200 K": 16.8, "298 K": 19.6, "600 K": 23.0, "1000 K": 24.2}, "isochoric_specific_heat_at_298_K_J_per_g_K": 0.37, "mean_on_site_force_constant_N_per_m": {"Lu": 193, "Mo": 962, "O": 263, "Cl": 73}, "rms_displacement_along_one_axis_at_298_K_Å": {"Lu": 0.083, "Mo": 0.081, "O": 0.116, "Cl": 0.123}, "rms_displacement_along_one_axis_at_0_K_Å": {"Lu": 0.032, "Mo": 0.034, "O": 0.064, "Cl": 0.059}, "rms_displacement_by_axis_at_298_K_Å": {"Lu": {"a": 0.079, "b": 0.08, "c": 0.088}, "Mo": {"a": 0.082, "b": 0.073, "c": 0.083}, "O": {"a": 0.116, "b": 0.11, "c": 0.122}, "Cl": {"a": 0.114, "b": 0.124, "c": 0.105}}}, "ground_state": {"method": "r²SCAN", "program": "dft", "energy_above_hull_meV_per_atom": 0, "magnetic_order": "none"}, "notes_on_the_results": {"notes": ["The zone's boundary is listed only where a wave doubles the cell. The softest mode there has 50% of its kinetic energy on Lu, 20% on Mo, 15% on Cl and 15% on O. Cl moves furthest."]}, "run_times": {"this_property": ["r²SCAN single point, 190 runs: from 8 s (14 atoms, 96 k-points) to 41 s (28 atoms, 48 k-points) on 16 vCPUs, summing to 60 min.", "r²SCAN DFPT permittivity and Born charges with their ground state (14 atoms, 48 k-points, further k-points of its own for the field's response): 19 s on 16 vCPUs (AMD EPYC).", "phonopy, phonon spectrum and thermal properties from given force constants (14 atoms): 5 s on 4 vCPUs (AMD EPYC).", "phonopy, phonon density of states from given force constants (14 atoms): 3 s on 4 vCPUs (AMD EPYC).", "phonopy, phonon dispersion from given force constants (14 atoms): 2 s on 4 vCPUs (AMD EPYC).", "Together these used 16 vCPU-hours."]}}